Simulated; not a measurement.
{"formula": "TmCo2Ge2", "space_group": "I4/mmm", "property": "magnetic ground state among collinear orders", "method": {"name": "r²SCAN", "program": "our DFT code", "known_error": "On metals of V to Ni other than oxides and halides in our tests, it told rightly whether a magnet has a net moment or is an antiferromagnet in 82 of 96, made strong magnets' net moments 14% too large on average, and gave moments to 13 of 22 that have no magnetic order. Its competing phases and elements may have used one too. Put on one zero, their energies agreed within 0.13 meV per atom in nine of ten, but about one magnetic run in fifty ended in another state."}, "notes": ["The moments are spins alone, and a site's is that within a sphere whose radius is about 0.4 of its atom's shortest bond.", "Tm is calculated as trivalent, with its 4f electrons held in the core, so their moment and levels are left out. Its PAW file is pslibrary's, regenerated with an added f projector that was set by agreement with VASP."], "caution": "Some of these results are doubtful; see the notes after them.", "structure": {"cell": {"a": 3.911, "c": 10.004}, "sites": [["Tm", "2a", 0, 0, 0], ["Co", "4d", 0, 0.5, 0.25], ["Ge", "4e", 0, 0, 0.374]], "relaxed_in": "r²SCAN", "starting_structure": "a calculated one from the Materials Project"}, "values": {"magnetic_order_without_4f_moments": "antiferromagnetic", "kind_of_order_is_decided_in_this_method": true, "net_moment_without_4f_moments_μB_per_formula_unit": 0.0, "site_moments_without_4f_moments_μB": {"Co": [0.8, -0.8]}, "list_of_orders": [{"order": "the ground state's order (spins opposed in all of the Co–Co pairs at 2.75 Å and none at 5.00 Å)", "energy_meV_per_magnetic_atom": -5.5}, {"order": "no moments", "energy_meV_per_magnetic_atom": 0}]}, "measured": ["The measured magnetic order of its Tm atoms is antiferromagnetic, down to 1.8 K, by magnetisation and specific heat, on a single crystal (Kong et al., arXiv:1311.3321, 2013). The calculation holds the 4f electrons of Tm in the core, and so leaves out their moments.", "A real order can be non-collinear, or repeat over a longer distance than any of the few arrangements that are calculated."], "ground_state": {"method": "r²SCAN", "program": "our DFT code", "energy_above_hull_meV_per_atom": 0}, "notes_on_the_results": {"notes": ["By their coarse meshes of k-points, the list's energies can be several meV off.", "Spins are opposed in all of the Co–Co pairs at 2.77 Å and in none at 3.91 Å. The spins form alternating (100) layers, 2.0 Å apart. DFT often gives a metal weak moments, outside its 4f shells, that the real one lacks, so this one's may not be real.", "This is the lowest state found from ten collinear starts. The list's distances and energies, per Co, are from rougher runs with fewer k-points, on the structure relaxed from parallel spins. With the two compared states relaxed and with the full k-points, this state lies 8.8 meV per Co below the state without moments."]}}